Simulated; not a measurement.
{"fragment": "Ti(HBr)(NH2)", "formula": "TiH3NBr", "face": "TiN(100)", "about": "Part of a network of reactions for the thermal atomic layer deposition of TiN on itself. The slab was cut from the crystal at rev-vdW-DF2's lattice (a = 4.230 Å), and is 6.4 Å thick, with its lowest 50% of atoms held and N and Ti outermost. In rev-vdW-DF2 it had the lowest surface energy of 6 endings with the film's own formula, of 6 low-index faces that aren't polar, each in its smallest cell. In rev-vdW-DF2's tests of this slab with Cl, CO and an adatom, a finer k-mesh than the energies' moved an energy of adsorption by up to 0.03 eV (1.4%), a wider cell (where the site was the same) by 0.010 eV (0.5%), and more held layers by 0.12 eV (6.2%), where the percentages are of those energies' mean size. Its low work function can bring the program's warning of density in the vacuum, but 7.5 Å more vacuum moved the energies of NH₃, NH₂ and Br by under 0.001 eV (0.1% of their binding). Vibrations are taken on a rigid slab, so by the reduced mass the stretch of a bond to one of its N, other than H's, can be a quarter or more too low.", "method": "Plane-wave PAW DFT. rev-vdW-DF2 made the structures and vibrations, from starts that learned potentials proposed, and r²SCAN+rVV10, optB88-vdW and RPBE are single points on those structures. optB88-vdW is close kin to rev-vdW-DF2, so their agreement shows little, and RPBE has no dispersion, so it binds large fragments too weakly. A star marks what is adsorbed. Each fragment is alone in its cell on a clean face, where a film that grows is crowded and rough. Energies are electronic, with no zero-point energy unless they say so. The slab is Ti48N48, with its lowest 48 atoms held, in a cell of 1.07 nm² by 25 Å, with a dipole correction. Its k-mesh is 2×2 shifted for structures and 3×3 for energies, which are extrapolated from a Gaussian smearing of 0.2 eV. Each energy had a search for lower electronic states. rev-vdW-DF2's also tested for a magnet, and the other methods have spin only where it found one. Free molecules and solids were relaxed in rev-vdW-DF2 too, in cells and meshes of their own, and each method has one cutoff for them and the slab. Atoms count as bonded within 1.22 times the sum of their covalent radii plus 0.1 Å, and hollows of different stacking aren't told apart. Wavenumbers are with the slab held still, so by the reduced mass the stretch of a bond to one of its atoms is too low, by up to about half where that atom is much the lighter.", "search": "The learned potential PET-MAD relaxed 112 starts, which were made by docking it at random sites. It then tried 64 changes to the lowest. Another learned potential relaxed 144 more starts. DFT relaxed 3 of the proposed structures.", "known_errors": ["Against 9 binding energies of H, O and small molecules on Ru, Rh and Ir, derived from measurements, the mean absolute error was 0.33 eV (29% of the mean size) in rev-vdW-DF2, 0.49 (43%) in r²SCAN+rVV10, 0.33 (29%) in optB88-vdW and 0.29 (25%) in RPBE. In rev-vdW-DF2, all of them were too strong. RPBE's error is mostly that of NH₃ and two alkanes, which it binds too weakly or not at all. In rev-vdW-DF2, 7 differences between them of over 0.2 eV (0.61 on average) were 25% off, and 100% had the right sign. So rev-vdW-DF2 missed our pass mark (0.2 eV and 25%, with differences under 50% off and 85% right in sign). Trends between faces are barely tested. No measured case had a halogen, a precursor or a large ligand, or was on Mo or a compound.", "In all 26 whole reactions that were checked against tabulated enthalpies (of metal halides, carbonyls and RuO₄), all four methods put the way from the gaseous precursor to the film too far uphill, by a mean 1.6 to 1.9 eV a molecule (47% to 57% of the mean size). Their spread doesn't show this error, and how it's shared among the steps is unknown.", "A random 75 early fragments were searched again, about three times as hard and from another seed. In rev-vdW-DF2 that found a state over 0.1 eV lower (3% of a mean formation energy) in 6 of them, by at most 0.8 eV. The larger ones among them had had about 50 to 65 starts on PET-MAD, where later ones have 112."], "first_starts_that_became_something_else_on_PET-MAD": {"Ti(NH2)Br* + H*": 81, "TiH(NH2)Br*": 5, "Ti(NH3)Br*": 2}, "formation_energy_eV": {"reaction": "Ti(solid) + HBr(g) + NH3(g) → Ti(HBr)(NH2)* + 0.5 H2(g)", "rev-vdW-DF2": -0.41, "r²SCAN+rVV10": -0.65, "optB88-vdW": -0.61, "RPBE": 0.59, "range": "1.24 eV, 219% of their mean size (0.24 eV without RPBE)", "signs": "differ, but only by RPBE's"}, "in_rev-vdW-DF2": {"bonded": "Ti to 1 N and 4 Ti; N to 1 Ti", "bonds_to_the_slab_Å": {"Ti1–N(s)": [1.9], "Ti1–Ti(s)": [2.84, 2.93, 2.95, 3.08], "N4–Ti(s)": [2.22]}, "own_bonds_Å": {"Ti1–Br2": 2.5, "Br2–H3": 1.69, "Ti1–N4": 2.02, "N4–H5": 1.03, "N4–H6": 1.02}, "bader_charge_e": 0.05, "bader_charges_e": {"Ti1": 1.15, "Br2": -0.43, "H3": -0.07, "N4": -1.29, "H5": 0.34, "H6": 0.35}, "work_function_eV": {"clean": 3.17, "with_it": 3.51}, "d_band_centre_of_the_bonded_atoms_when_clean_eV": 0.79, "moment_of_the_cell_μB": 0.56, "largest_move_of_a_slab_atom_Å": 0.15, "wavenumbers_cm-1": "28 48 87 93 129 209 229 293 333 397 446 527 567 591 948 1448 3337 3436", "poses_and_their_eV_above_it_on_the_structures_mesh": [["Ti to 1 N and 4 Ti; N to 1 Ti", 0.0], ["Ti to 1 N and 4 Ti; N to 1 Ti", 0.09]], "structure_Å": "Ti1 0.00 0.00 1.89; Br2 0.51 -2.15 3.06; H3 0.05 -2.17 4.69; N4 -0.18 1.99 2.19; H5 -1.06 2.29 2.63; H6 0.58 2.56 2.56; Ti(s) 2.31 0.47 -0.09; Ti(s) -2.01 -0.38 -0.08; Ti(s) 0.61 -2.10 -0.09; Ti(s) -0.27 2.21 -0.03; N(s) 0.15 0.03 -0.01"}, "doubts": ["Some of these results are doubtful; see the notes after them."], "notes_on_the_results": {"doubts": ["In DFT 1 of its 3 starts didn't stay whole, and the lowest of those became TiH(NH2)Br*, so this minimum may be a high and short-lived one, whose energy is no guide to how strongly the face binds it."]}, "run_times": ["a search for a fragment's poses with the learned potential PET-MAD (102 atoms): 385 s on 16 vCPUs (AMD EPYC).", "relaxations with a learned potential, and not DFT (102 atoms): 27 s on one shared H100.", "rev-vdW-DF2 relaxation of a slab, 4 runs (96 to 102 atoms): 72 to 1,122 s each on 16 vCPUs (AMD EPYC, Intel Xeon).", "rev-vdW-DF2 single point on a slab, with a search for lower electronic states, 3 runs (96 to 102 atoms): 53 to 570 s each on 16 vCPUs (AMD EPYC, Intel Xeon).", "r²SCAN+rVV10 single point on a slab, with a search for lower electronic states (96 atoms): 141 s on 16 vCPUs (AMD EPYC).", "optB88-vdW single point on a slab, with a search for lower electronic states (96 atoms): 53 s on 16 vCPUs (AMD EPYC).", "RPBE single point on a slab, with a search for lower electronic states (96 atoms): 125 s on 16 vCPUs (Intel Xeon).", "rev-vdW-DF2 force constants of an adsorbate by finite differences in the DFT code (102 atoms): 545 s on 16 vCPUs (AMD EPYC).", "r²SCAN+rVV10 single point on a slab, with a search for lower electronic states (102 atoms): 714 s on 32 vCPUs (Intel Xeon).", "optB88-vdW single point on a slab, with a search for lower electronic states (102 atoms): 265 s on 32 vCPUs (AMD EPYC).", "RPBE single point on a slab, with a search for lower electronic states (102 atoms): 260 s on 32 vCPUs (Intel Xeon)."]}